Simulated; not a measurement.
{"formula": "La2Ni3RhGa4", "space_group": "P-4m2", "property": "orbital make-up of the electronic states", "method": {"name": "r²SCAN, with Löwdin's projections of the states", "program": "our DFT code", "known_error": "In our tests on 61 crystals, our DFT code and VASP agreed within 0.05 eV on a centre and 1 point on a share nine times in ten, but another choice of orbitals often changes a share by 10 to 60% of itself, and typically moves a centre by 0.1 eV, or by 0.3 for an early metal's d and 0.7 for a metal's p."}, "notes": ["Our DFT code projects the states on free atoms' orbitals, made orthogonal by Löwdin's method, and our own script averages over energy, so counts and shares are approximate.", "A shell's centre is the mean energy of the middle 80% of its filled states, over all its element's atoms, and its marks are the means around their 10% and 90% points. Its count includes its share of the bonds, so a formally empty shell has one too.", "Energies are from the Fermi level, and states are counted down to −12 eV, or −17 for La 5d, Ga 4s and Ga 4p. A shell may have gaps between its marks, so its centre is a mean and needn't be a level. Weight in a distant band can pull a mark far out, and the centre too.", "Densities of states are of both spins, and are converged to about 5%, except beside narrow peaks and in dips. Those at the Fermi level are averaged over about 0.1 eV, so beside a steep edge they take in its tail.", "The rest of the states lies in shells that aren't named, such as most elements' outer s, or in no orbital, as between the atoms. Most metals' empty p shells aren't projected on, so their neighbours' counts and shares take in part of that weight.", "The d shell of La is wide enough to take in part of the neighbours' states, so its weight in the filled states and at the Fermi level can be too high.", "The f shell of La is empty in the free atom, so its count is mixed in from other states, and its weight in the filled states and at the Fermi level depends much on the projection."], "values": {"filled_shells": {"La 5d": {"electrons_per_atom": 2.2, "centre_eV": -2.65, "lower_mark_eV": -6.9, "upper_mark_eV": -0.3}, "La 4f": {"electrons_per_atom": 0.2, "centre_eV": -1.7, "lower_mark_eV": -4.4, "upper_mark_eV": -0.2}, "Ni 3d": {"electrons_per_atom": 8.9, "centre_eV": -1.85, "lower_mark_eV": -2.9, "upper_mark_eV": -1.1}, "Rh 4d": {"electrons_per_atom": 8.4, "centre_eV": -2.71, "lower_mark_eV": -4.3, "upper_mark_eV": -1.4}, "Ga 4s": {"electrons_per_atom": 1.2, "centre_eV": -6.63, "lower_mark_eV": -8.5, "upper_mark_eV": -2.6}, "Ga 4p": {"electrons_per_atom": 2.2, "centre_eV": -2.81, "lower_mark_eV": -7.2, "upper_mark_eV": -0.5}}, "states_at_the_fermi_level_per_eV_per_atom": 0.62, "mean_states_per_eV_per_atom_in_ranges_from_the_fermi_level": {"−1.5 to 0 eV": 0.73, "−0.3 to 0 eV": 0.6, "0 to 0.3 eV": 0.74, "0 to 1.5 eV": 0.55}, "shares_at_the_fermi_level_percent": {"Ga 4p": 32, "La 5d": 24, "Ni 3d": 24, "Rh 4d": 7, "Ga 4s": 3, "La 4f": 3, "the rest": 7}, "states_at_the_fermi_level_per_eV_per_atom_of_its_element": {"La 5d": 0.75, "La 4f": 0.088, "Ni 3d": 0.5, "Rh 4d": 0.41, "Ga 4s": 0.049, "Ga 4p": 0.5}}, "structure": {"cell": {"a": 4.206, "c": 9.955}, "sites": [["La", "2g", 0, 0.5, 0.2512], ["Ni", "1a", 0, 0, 0], ["Ni", "2g", 0, 0.5, 0.6268], ["Rh", "1b", 0.5, 0.5, 0], ["Ga", "1c", 0.5, 0.5, 0.5], ["Ga", "1d", 0, 0, 0.5], ["Ga", "2g", 0, 0.5, 0.8712]], "relaxed_in": "r²SCAN", "starting_structure": "a calculated one from the Alexandria database"}, "ground_state": {"method": "r²SCAN", "program": "our DFT code", "energy_above_hull_meV_per_atom": 13, "magnetic_order": "none"}, "notes_on_the_results": {"notes": ["Within 1.5 eV of the Fermi level the density of states, per eV and atom and averaged over about 0.1 eV, is highest (2.33) at the lower end of that range. Within 1.5 eV of the Fermi level it is lowest (0.37) at +1.40 eV."]}, "run_times": {"this_property": ["Our DFT code, r²SCAN single point with density of states (10 atoms, 324 k-points, 1,792-point k-mesh for the density of states): 34 s on 16 vCPUs (AMD EPYC)."]}}